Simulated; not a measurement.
{"formula": "Ca3In2Sb4", "space_group": "Pnnm", "property": "refractive index and optical absorption", "method": {"name": "r²SCAN+rVV10 by independent particles, moved to HSE06's gap, without excitons, local fields, phonons or spin–orbit coupling", "program": "dft", "known_error": "In our test on PbTe, whose gap spin–orbit coupling nearly closes, this method falsely made it a solar cell of 28% efficiency."}, "notes": ["If p, d or f levels of Sb form a band edge, spin–orbit coupling mixes them, which can brighten a weak or forbidden transition, though not one that parity forbids, and can shrink the spread between polarisations.", "The remaining notes are on the crystal's structure and ground state.", "The ground state's two gaps alone don't show whether spin–orbit coupling has inverted the bands.", "With spin–orbit coupling a gap in r²SCAN+rVV10 is usually too narrow, unless the bands are inverted, so it needn't be nearer the real one than the gap without."], "caution": "Some of these results are doubtful; see the notes after them.", "values": {"refractive_index_at_long_wavelengths": 3.62, "electronic_permittivity": 13.1, "refractive_index_at_589_nm": 4.48, "refractive_index_at_589_nm_by_polarisation": {"along a": 4.64, "along b": 4.59, "along c": 4.24}, "birefringence_at_long_wavelengths": 0.24, "birefringence_at_589_nm": 0.395, "abbe_number": null, "onset_of_direct_absorption_at_1_per_μm_eV": 0.62, "onset_above_band_gap_eV": 0.2, "onset_of_direct_absorption_at_10_per_μm_eV": 1.99, "direct_absorption_at_589_nm_per_μm": 20, "efficiency_of_an_ideal_solar_cell_0.5_μm_thick_by_direct_absorption_percent": 9.7}, "structure": {"cell": {"a": 6.951, "b": 17.062, "c": 4.649}, "sites": [["Ca", "2a", 0, 0, 0], ["Ca", "4g", 0.2825, 0.1939, 0], ["In", "4g", 0.1443, 0.41, 0], ["Sb", "4g", 0.2207, 0.8251, 0], ["Sb", "4g", 0.2601, 0.5711, 0]], "relaxed_in": "r²SCAN+rVV10", "starting_structure": "a calculated one from the Alexandria database"}, "ground_state": {"method": "r²SCAN+rVV10", "program": "dft", "energy_above_hull_meV_per_atom": 4, "magnetic_order": "none"}, "notes_on_the_results": {"notes": ["Spin–orbit coupling takes much of HSE06's least direct gap, so this spectrum, which lacks it, may be far from the real one.", "Every transition is moved up by 0.20 eV, which makes the least direct gap 0.45 eV, as in HSE06. The band gap in HSE06 is 0.42 eV, and without phonons nothing is absorbed between the two.", "The transition across r²SCAN+rVV10's least direct gap, at Γ, is weak: its Kane energy 2|p|²/m is 0.14 eV, as a mean over polarisations (0.00 along a, 0.43 along b and 0.00 along c). The first transition at that point whose mean Kane energy is 1 eV or more lies 0.05 eV higher.", "Some polarisation reaches 1 per μm at 0.53 eV, and at 0.89 eV all of them do, a spread of 0.36 eV. By axis, it is first reached at 0.53 eV along a, 0.62 eV along b and 0.89 eV along c.", "Up to 7 eV, the mean ε₂, smoothed by 0.1 eV, has a peak of 22 at 3.2 eV.", "Light of 589 nm lies above the direct gap, so the index there is the real part of a complex one, which we haven't tested and which can change fast with the wavelength. The mean index rises by 0.6491 from 656 to 486 nm, for an Abbe number of 5.3, which doesn't count, since the crystal absorbs at or near those wavelengths.", "Sunlight (AM1.5G) offers 66.8 mA/cm² above the band gap of 0.42 eV, of which a film 500 nm thick on a mirror, with no reflection at its front, absorbs 60.7. With only the radiative loss of a perfect absorber with that gap, a film's efficiency would be 9.7%.", "Spin–orbit coupling, which is left out, narrows the least direct gap by 0.21 eV, and may move the onsets by as much. A solar cell's efficiency could be far from this one.", "Spin–orbit coupling may invert these bands, which would make this spectrum's edge false.", "The onsets share the error of HSE06's gap. In our tests on 27 semiconductors to which it gave under 1 eV, HSE06 missed the measured gap by 0.2 eV on average.", "The remaining notes are on the crystal's structure and ground state.", "In r²SCAN+rVV10, a gap as narrow as this crystal's is often half the real one, or less."]}, "run_times": {"this_property": ["HSE06 single point with band energies, 2 runs (18 atoms, 24 k-points, bands at 4 k-points): 49 to 62 s each on 32 vCPUs (Intel Xeon).", "r²SCAN+rVV10 single point with independent-particle optics (18 atoms, 72 k-points, 242 bands, k·p interpolation between the k-points): 36 s on 16 vCPUs (AMD EPYC).", "r²SCAN+rVV10 single point with independent-particle optics (18 atoms, 72 k-points, 1 k-point for the optics, 54 empty bands): 21 s on 16 vCPUs (AMD EPYC).", "Together these used 74 vCPU-minutes."]}}